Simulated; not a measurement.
{"formula": "K2UO2F4", "space_group": "C2/m", "property": "electric field gradients and quadrupole couplings", "method": {"name": "r²SCAN", "program": "dft", "known_error": "In our tests on 74 crystals, 83 quadrupole couplings of various elements lay typically 10% from the measured ones, and within 25% four times in five, though small ones can be far off."}, "notes": ["The gradients are for atoms at rest. Vzz is the tensor's principal value of largest size. A coupling is the size of eQVzz/h, for the isotope's tabulated quadrupole moment Q (Stone, IAEA, INDC(NDS)-0833, 2021). The gradients are calculated with harder PAW data than usual, which can change the gradients at elements other than U by about a tenth.", "Spin–orbit coupling is left out, which can move the gradients at and beside U. In our tests it moved some heavy elements' by next to nothing, and Bi's in Bi₂Se₃ by over half.", "The remaining notes are on the crystal's structure and ground state.", "Where empty 5f levels set the gap, that in r²SCAN can be far narrower than a hybrid functional's, and we haven't tested it against measurement.", "With spin–orbit coupling a gap in r²SCAN is usually too narrow, so it needn't be nearer the real one than the gap without."], "caution": "Some of these results are doubtful; see the notes after them.", "structure": {"cell": {"a": 10.394, "b": 6.313, "c": 4.538, "beta": 92.82}, "sites": [["K", "4i", 0.3392, 0, 0.6831], ["U", "2a", 0, 0, 0], ["O", "4i", 0.1258, 0, 0.2905], ["F", "8j", 0.1032, 0.2649, 0.8006]], "relaxed_in": "r²SCAN", "starting_structure": "a calculated one from the Alexandria database"}, "values": {"sites": {"K": {"Vzz_1e21_V_per_m2": -1.94, "asymmetry": 0.48, "isotope": "39K", "quadrupole_coupling_size_MHz": 2.83, "highest_NQR_line_MHz": 1.47}, "U": {"Vzz_1e21_V_per_m2": 86.2, "asymmetry": 0.77, "Vzz_axis": "towards a neighbouring O"}, "O": {"Vzz_1e21_V_per_m2": 1.08, "asymmetry": 0.31, "isotope": "17O", "quadrupole_coupling_size_MHz": 0.671, "highest_NQR_line_MHz": 0.198}, "F": {"Vzz_1e21_V_per_m2": -3.29, "asymmetry": 0.97}}}, "ground_state": {"method": "r²SCAN", "program": "dft", "energy_above_hull_meV_per_atom": 28, "magnetic_order": "none"}, "notes_on_the_results": {"notes": ["Where the asymmetry is near 1, Vzz's sign and axis say little."]}, "run_times": {"this_property": ["r²SCAN single point with electric field gradients (9 atoms, 252 k-points, 800 eV cutoff): 68 s on 4 vCPUs (Intel Xeon)."]}}